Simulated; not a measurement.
{"formula": "PbSe", "space_group": "Cmcm", "property": "spin–orbit splittings at the band edges", "method": {"name": "r²SCAN with spin–orbit coupling", "program": "dft", "known_error": "In our tests on 11 semiconductors with no atom heavier than tellurium, r²SCAN's split-off energies were typically 5% under the measured ones (in Carrier and Wei, arXiv:cond-mat/0403409), while its gaps are usually too narrow, and its spin splittings have had only one test against measurement (Sakano et al., arXiv:1205.3005)."}, "notes": ["The bands, and so the gap, were made self-consistent with spin–orbit coupling, with no atom moved.", "The crystal has an inversion, which with time reversal keeps every level twofold, so no band's spins are split.", "Coordinates of k are in the reciprocal axes of the conventional cell.", "The remaining notes are on the crystal's structure and ground state.", "A real form can lie above another if it is made at high pressure or temperature. DFT can also misrank two forms, as r²SCAN puts rutile above anatase, and hcp Co above bcc.", "Without spin–orbit coupling, the gap in r²SCAN+rVV10 of a compound of Pb, Bi or Po can be far wider than the real one, as it is in PbTe and Bi₂Te₃.", "With spin–orbit coupling a gap in r²SCAN+rVV10 is usually too narrow, so it needn't be nearer the real one than the gap without."], "values": {"r²SCAN_gap_without_the_coupling_eV": 1.19, "r²SCAN_gap_with_the_coupling_eV": 0.71, "valence_top_at": "near k = (0, 1, 0.38)", "conduction_bottom_at": "near k = (0.41, 1, 0)", "valence_spin_splitting_meV": 0, "valence_spin_splitting_coefficient_α_eV_Å": 0, "conduction_spin_splitting_meV": 0, "conduction_spin_splitting_coefficient_α_eV_Å": 0}, "measured": ["Measured on PbSe (Fm-3m): band gap 0.28 eV (direct).", "Measured on PbSe (Fm-3m): band gap 0.28 eV (300 K).", "Measured on PbSe (phase not stated): band gap 0.27 eV (bulk)."], "structure": {"cell": {"a": 4.276, "b": 11.997, "c": 4.432}, "sites": [["Pb", "4c", 0, 0.1284, 0.25], ["Se", "4c", 0, 0.3624, 0.25]], "relaxed_in": "r²SCAN+rVV10", "starting_structure": "a calculated one from the Materials Project"}, "ground_state": {"method": "r²SCAN+rVV10", "program": "dft", "energy_above_hull_meV_per_atom": 35, "magnetic_order": "none"}, "notes_on_the_results": {"notes": ["Without the coupling, neither edge is a threefold level that lies clear of the other bands, so no split-off energy is given.", "The remaining notes are on the crystal's structure and ground state.", "The crystal lies 35 meV per atom above another structure of this formula, a measured one (COD 9011360) in space group Fm-3m."]}, "run_times": {"this_property": ["r²SCAN single point, 2 runs (4 atoms): 3 s (72 k-points) and 6 s (420 k-points) on 4 vCPUs.", "r²SCAN single point with band energies, 2 runs (4 atoms, 72 k-points): 6 s (bands at 40 k-points) and 7 s (bands at 104 k-points) on 4 vCPUs.", "r²SCAN+SOC single point with band energies (4 atoms, 72 k-points, with a search for the band edges): 29 s on 16 vCPUs (AMD EPYC).", "Together these used 9.2 vCPU-minutes."]}}